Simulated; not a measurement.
{"formula": "Sr2FeTaO6", "space_group": "Fm-3m", "property": "magnetocrystalline anisotropy and orbital moments", "method": {"name": "r²SCAN with spin–orbit coupling, in the projected form, by second variation", "program": "dft", "known_error": "On insulators with first-row d³ or high-spin d⁵ ions in our tests, it missed the measured anisotropy by up to 0.35 meV per magnetic atom. On eight of those in the DFT code, second variation missed by up to 0.13 meV, which was half of that crystal's measured value, and gave the wrong sign for one with a tiny anisotropy. r²SCAN has no unique form for spins that can tilt. On 60 random magnets with small cells, in the DFT code but with older PAW data and coarser k-meshes, the spin–orbit part in its multicollinear form, which we trust less, differed from the projected form's by a median of 21%, and had the other sign for 6. In the projected form, second variation came within 10% of self-consistent runs for 56 of the 58 of those that had both."}, "notes": ["In the calculated order, spins are opposed in half of the Fe–Fe pairs at 5.63 Å and in all at 7.96 Å. The real crystal's pattern can be another.", "The anisotropy is for 0 K, and includes the dipolar energy. We haven't tested the orbital moments against measurements.", "The remaining notes are on the crystal's structure and ground state.", "In our tests on oxides, the gap in r²SCAN with a U missed measured ones by 0.5 eV on average, and was about as often too wide as too narrow.", "r²SCAN+U can choose the wrong magnetic order, or give one to a crystal that really has none."], "caution": "Some of these results are doubtful; see the notes after them.", "values": {"anisotropy_constant_MJ_per_m3": -0.061, "anisotropy_energy_meV_per_magnetic_atom": -0.048, "easy_plane_at_right_angles_to": "[1 1 −1]", "direction_is_clear_of_the_known_error": false, "orbital_moments_μB": {"spins along [1 1 −1]": {"Fe": 0.014}, "spins along [1 −1 0]": {"Fe": 0.014}}}, "structure": {"cell": {"a": 7.959}, "sites": [["Sr", "8c", 0.25, 0.25, 0.25], ["Fe", "4a", 0, 0, 0], ["Ta", "4b", 0.5, 0.5, 0.5], ["O", "24e", 0.252, 0, 0]], "relaxed_in": "r²SCAN+U (U = 2.5 eV on Fe)", "starting_structure": "a calculated one from the Materials Project"}, "ground_state": {"method": "r²SCAN+U", "program": "dft", "energy_above_hull_meV_per_atom": 7, "magnetic_order": "antiferromagnetic"}, "notes_on_the_results": {"notes": ["Spin–orbit coupling is added to the collinear state by second variation. In r²SCAN the spin moments within atomic spheres are Fe ±3.94, O ±0.10 μB. This calculation leaves out the U, so its moments and gap differ from the ground state's. Without spin–orbit coupling, and on a rough k-mesh, the gap is about 1.9 eV.", "The spins come out lying in the plane at right angles to [1 1 −1]. Along [1 1 −1] they cost 0.048 meV per magnetic atom more, so K = −0.061 MJ/m³. K is less than semilocal functionals usually miss by in an insulator, so which direction is easier isn't settled. The order has less symmetry than the crystal, and this is for the domain whose spins are reversed by the shortest step along [110] and kept by that along [011].", "In meV per magnetic atom, the energy along [1 −1 0] less that along [1 1 −1] is made of +0.004 from spin–orbit coupling in second variation and −0.053 from the dipolar fields between the atoms (without a sample's shape). Half the change in each element's spin–orbit energy is Sr +0.000, Fe +0.003, Ta +0.001, O +0.000. That splits what two elements cause together equally between them, and would add up to the first part if second order were exact.", "Orbital moments are means over a site's atoms, projected on orthogonalised (Löwdin) atomic orbitals, in second variation, and positive where parallel to the atom's spin.", "The dipolar part is summed over the spin density of the run without spin–orbit coupling. It leaves out each atom's field on itself, taking an atom to be all the points that lie nearest to it.", "In its projected form, r²SCAN sees the spin density only along the direction that is being tested, so a tilt of the spins away from that direction has no exchange field.", "The finest k-mesh has 256 points, with a smearing of 0.05 eV. The directions are compared by their free energies at that smearing. The PAW data and the cutoff, of 594 eV, are the defaults of the DFT code.", "The remaining notes are on the crystal's structure and ground state.", "The crystal lies 7 meV per atom above another structure of this formula, one from the Materials Project in space group P2_1/c."]}, "run_times": {"this_property": ["r²SCAN single point (20 atoms, 32 k-points, spin-polarised): 20 s on 4 vCPUs (Intel Xeon).", "NumPy and SciPy, dipolar sum over the spin density: 21 s on 4 vCPUs (Intel Xeon).", "r²SCAN single point with force-theorem magnetic anisotropy, continued from the converged state, 2 runs (20 atoms, 32 k-points, spin-polarised): 52 s and 2.0 min (256-point k-mesh for the non-self-consistent bands) on 4 vCPUs (Intel Xeon).", "Together these used 14 vCPU-minutes."]}}